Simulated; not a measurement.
{"pair": "K–Os", "atomic_numbers": [19, 76], "series": ["Short-range repulsion between K and another atom", "Short-range repulsion between Os and another atom"], "about": "The energy of two neutral atoms as they're pushed together, over that of the separate atoms in the same method. It sets how an ion scatters and slows in plasma etching, sputtering and implantation. Each value is that of the lowest electronic state found with the nuclei at rest. A real collision can be too fast to stay in that state, and can eject electrons, and in a solid the neighbours change the last few eV.", "method": "All-electron calculations in PySCF, spin-unrestricted, with scalar relativity (spin-free X2C), Gaussian nuclei, density fitting and no spin–orbit coupling. The basis is Dyall's uncontracted all-electron triple-zeta one, to which we added even-tempered diffuse functions, and d and f functions in its gaps. It has no counterpoise correction. Of the functionals, r²SCAN is the main one, and only ωB97M-V has a term for dispersion.", "search": "At each distance r²SCAN searched the spins and the numbers of filled σ, π, δ and φ orbitals, in the like double-zeta basis, with real orbitals and the symmetry C2v. It moved one electron at a time, tried the neighbouring distances' configurations and orbitals, and tried opposite spins on the two atoms. The other methods ranked up to twelve of its configurations within 2 eV of its lowest, in that basis. Its own lowest few and each of theirs were then run in the triple-zeta basis, where each method gives its lowest. They all start from r²SCAN's orbitals, so they can miss a state that it puts higher or lacks, as where Hartree–Fock would part the two spins further, or slide into another of the same symmetry. No solution's stability was tested, so one may be a saddle point, and too high. For each free atom, up to eight within 2 eV were run in every method. A d-block atom was also run from every high-spin filling of its s and d orbitals, and of their hybrids. Under about 100 eV, Hartree–Fock then made a like search of its own for the pair, and gives the lower of its two results. MP2 and CCSD(T) weren't run on that search's states.", "correlated_methods": "CCSD(T) is unrestricted MP2 in the triple-zeta basis, plus the difference between CCSD(T) and MP2 in the double-zeta one, without its highest empty orbitals. For the pair it's the lowest over the configurations that are lowest in r²SCAN, ωB97M-V or MP2. A run with an amplitude over 0.6 has broken down, and isn't counted, for the pair or for an atom. CCSD(T) also needs the same Hartree–Fock determinant in both bases. So under 100 eV it isn't given where a jump in the difference between their MP2 correlation energies suggests otherwise, as at about 0.2% of points. MP2 and CCSD(T) correlate the outer 37 of the 95 electrons, and are given only at distances where a gap still lies between those and the rest. In MP2 tests of four heavy pairs that freeze shallow shells, that raised the repulsion by up to 4% at 20 to 110 eV, and by up to 16% at a few eV.", "formulas": "ZBL, Kr–C and Molière aren't calculations of this pair. They're the general screened Coulomb formulas that simulators of sputtering and implantation use, with the last two on Firsov's screening length, as in SDTrimSP's manual (Mutzke et al., report IPP 2019-02).", "numerical_checks": "A sample of 89 pairs was searched again, about twice as widely. Atoms with open d shells are the hardest to search, and there is one such atom in 39 of those pairs, and two in 14. Of the sample's 1845 distances, the second search was over 0.05 eV lower at 5 (at worst by 0.08 eV, for Mg–La at 2.2 Å, or 4% of its energy of 2.11 eV), and the first at 4 (at worst by 0.12 eV, for Br–Zr at 2 Å, or 7.1% of its energy of -1.67 eV). At 24 test geometries of 12 pairs, a much finer grid, exact integrals on the same density, and dropping fewer nearly dependent functions each moved r²SCAN's repulsion by at most 0.004 eV, and at most 0.7%.", "lab_check": "This sort of pair hasn't been checked against measurements, which we have only for pairs of noble gases. Pairs of noble gases missed our check against 26 curves of 14 pairs, which were fitted to the scattering of fast beams between 1954 and 1974, and mostly come from one review (Leonas, Sov. Phys. Usp. 15, 266 (1973)). At the middles of those curves, from 0.4 to 78 eV, r²SCAN's closest approach is off by a mean 5.4% (the mark was 5%, the signed mean is +3.7% and the worst 13%), CCSD(T)'s by 5.4% and the ZBL formula's by 9.7%. In its changes between pairs, of a mean 0.61 Å, r²SCAN is off by 21% (the mark was a third), with the right sign in 219 of the 222 over 0.1 Å.", "doubts": ["All the methods lack spin–orbit coupling, which is strong in Os. In rough tests of six pairs with W, Pt, Pb or Bi (smeared r²SCAN without spin, in the double-zeta basis), it raised the repulsion by 8 to 48% at 2 to 5 eV, and moved it by up to 5% near 35 eV, and by at most 0.6% over 200 eV. So the last few eV are probably too low, and the free atom's spin needn't be the real one's."], "free_atoms_in_r²SCAN": {"K": {"spin": 1, "highest_filled_level_eV": -2.59}, "Os": {"spin": 4, "highest_filled_level_eV": -5.02}}, "energies_eV": [{"distance_Å": 0.3, "r²SCAN": 8283.4, "LDA": 8265.7, "PBE0": 8279.4, "ωB97M-V": 8283.4, "Hartree–Fock": 8288.5, "ZBL": 8984.5, "Kr–C": 8368.4, "Molière": 8887.7}, {"distance_Å": 0.35, "r²SCAN": 5544.4, "LDA": 5529.0, "PBE0": 5541.4, "ωB97M-V": 5544.9, "Hartree–Fock": 5550.4, "ZBL": 6029.0, "Kr–C": 5596.8, "Molière": 6218.9}, {"distance_Å": 0.4, "r²SCAN": 3820.5, "LDA": 3807.2, "PBE0": 3818.2, "ωB97M-V": 3821.0, "Hartree–Fock": 3826.4, "ZBL": 4186.7, "Kr–C": 3865.1, "Molière": 4487.3}, {"distance_Å": 0.45, "r²SCAN": 2685.1, "LDA": 2674.1, "PBE0": 2683.5, "ωB97M-V": 2685.7, "Hartree–Fock": 2690.4, "ZBL": 2988.3, "Kr–C": 2739.2, "Molière": 3309.5}, {"distance_Å": 0.5, "r²SCAN": 1932.8, "LDA": 1923.4, "PBE0": 1931.8, "ωB97M-V": 1933.5, "Hartree–Fock": 1938.2, "MP2": 1932.7, "CCSD(T)": 1934.3, "ZBL": 2181.1, "Kr–C": 1983.4, "Molière": 2480.4}, {"distance_Å": 0.6, "r²SCAN": 1071.8, "LDA": 1064.4, "PBE0": 1071.6, "ωB97M-V": 1072.9, "Hartree–Fock": 1078.4, "MP2": 1071.1, "CCSD(T)": 1073.1, "ZBL": 1224.3, "Kr–C": 1094.9, "Molière": 1441.6}, {"distance_Å": 0.7, "r²SCAN": 628.1, "LDA": 621.9, "PBE0": 628.1, "ωB97M-V": 629.3, "Hartree–Fock": 635.3, "MP2": 627.0, "CCSD(T)": 629.2, "ZBL": 724.2, "Kr–C": 637.2, "Molière": 864.5}, {"distance_Å": 0.8, "r²SCAN": 373.6, "LDA": 368.4, "PBE0": 373.8, "ωB97M-V": 374.8, "Hartree–Fock": 381.0, "MP2": 372.1, "CCSD(T)": 374.5, "ZBL": 445.4, "Kr–C": 385.5, "Molière": 529.9}, {"distance_Å": 0.9, "r²SCAN": 226.4, "LDA": 222.1, "PBE0": 226.7, "ωB97M-V": 227.5, "Hartree–Fock": 233.6, "MP2": 224.9, "CCSD(T)": 227.3, "ZBL": 282.4, "Kr–C": 240.0, "Molière": 330.1}, {"distance_Å": 1.0, "r²SCAN": 140.3, "LDA": 136.5, "PBE0": 140.7, "ωB97M-V": 141.6, "Hartree–Fock": 147.8, "MP2": 138.7, "CCSD(T)": 141.3, "ZBL": 183.6, "Kr–C": 152.6, "Molière": 208.2}, {"distance_Å": 1.1, "r²SCAN": 88.62, "LDA": 85.31, "PBE0": 88.97, "ωB97M-V": 89.88, "Hartree–Fock": 95.78, "MP2": 87.24, "CCSD(T)": 89.63, "ZBL": 122.0, "Kr–C": 98.64, "Molière": 132.6}, {"distance_Å": 1.2, "r²SCAN": 56.79, "LDA": 53.79, "PBE0": 57.12, "ωB97M-V": 57.98, "Hartree–Fock": 63.66, "MP2": 55.7, "CCSD(T)": 57.86, "ZBL": 82.7, "Kr–C": 64.54, "Molière": 85.22}, {"distance_Å": 1.3, "r²SCAN": 36.57, "LDA": 33.83, "PBE0": 36.87, "ωB97M-V": 37.68, "Hartree–Fock": 43.09, "MP2": 35.73, "CCSD(T)": 37.64, "ZBL": 57.03, "Kr–C": 42.64, "Molière": 55.13}, {"distance_Å": 1.4, "r²SCAN": 23.43, "LDA": 21.03, "PBE0": 23.7, "ωB97M-V": 24.38, "Hartree–Fock": 29.38, "MP2": 22.88, "CCSD(T)": 24.48, "ZBL": 39.96, "Kr–C": 28.39, "Molière": 35.88}, {"distance_Å": 1.5, "r²SCAN": 14.56, "LDA": 12.38, "PBE0": 14.82, "ωB97M-V": 15.42, "Hartree–Fock": 20.09, "MP2": 14.18, "CCSD(T)": 15.55, "ZBL": 28.42, "Kr–C": 19.02, "Molière": 23.47}, {"distance_Å": 1.6, "r²SCAN": 8.915, "LDA": 6.924, "PBE0": 9.165, "ωB97M-V": 9.685, "Hartree–Fock": 14.03, "MP2": 8.667, "CCSD(T)": 9.82, "ZBL": 20.48, "Kr–C": 12.81, "Molière": 15.42}, {"distance_Å": 1.8, "r²SCAN": 3.333, "LDA": 1.664, "PBE0": 3.572, "ωB97M-V": 3.926, "Hartree–Fock": 7.441, "MP2": 3.426, "CCSD(T)": 4.065, "ZBL": 11.02, "Kr–C": 5.882, "Molière": 6.734}, {"distance_Å": 2.0, "r²SCAN": 1.157, "LDA": -0.188, "PBE0": 1.29, "ωB97M-V": 1.545, "Hartree–Fock": 4.125, "MP2": 1.467, "CCSD(T)": 1.692, "ZBL": 6.17, "Kr–C": 2.738, "Molière": 2.977}, {"distance_Å": 2.2, "r²SCAN": -0.19, "LDA": -1.199, "PBE0": 0.001, "ωB97M-V": 0.196, "Hartree–Fock": 2.407, "MP2": 0.204, "CCSD(T)": 0.278, "ZBL": 3.562, "Kr–C": 1.288, "Molière": 1.33}, {"distance_Å": 2.4, "r²SCAN": -0.959, "LDA": -1.7, "PBE0": -0.731, "ωB97M-V": -0.562, "Hartree–Fock": 1.422, "MP2": -0.532, "CCSD(T)": -0.528, "ZBL": 2.106, "Kr–C": 0.611, "Molière": 0.599}], "closest_approach": {"about": "The turning point of a head-on collision with that energy in the centre-of-mass frame, by interpolating each method's energies.", "values": [{"energy_eV": 1, "distance_Å": {"r²SCAN": 2.019, "LDA": 1.854, "PBE0": 2.036, "ωB97M-V": 2.068, "MP2": 2.063, "CCSD(T)": 2.085, "ZBL": 2.696, "Kr–C": 2.268, "Molière": 2.271}, "formulas'_errors_in_%_of_r²SCAN's_distance": {"ZBL": 33.5, "Kr–C": 12.3, "Molière": 12.5}, "of_the_methods_but_Hartree–Fock": {"spread_in_%_of_r²SCAN's_distance": 11.4, "against_ZBL": "all stop the atoms closer together"}}, {"energy_eV": 3, "distance_Å": {"r²SCAN": 1.822, "LDA": 1.726, "PBE0": 1.837, "ωB97M-V": 1.862, "Hartree–Fock": 2.117, "MP2": 1.832, "CCSD(T)": 1.874, "ZBL": 2.265, "Kr–C": 1.976, "Molière": 1.998}, "formulas'_errors_in_%_of_r²SCAN's_distance": {"ZBL": 24.3, "Kr–C": 8.4, "Molière": 9.7}, "of_the_methods_but_Hartree–Fock": {"spread_in_%_of_r²SCAN's_distance": 8.1, "against_ZBL": "all stop the atoms closer together"}}, {"energy_eV": 10, "distance_Å": {"r²SCAN": 1.576, "LDA": 1.538, "PBE0": 1.582, "ωB97M-V": 1.593, "Hartree–Fock": 1.704, "MP2": 1.571, "CCSD(T)": 1.596, "ZBL": 1.833, "Kr–C": 1.663, "Molière": 1.704}, "formulas'_errors_in_%_of_r²SCAN's_distance": {"ZBL": 16.3, "Kr–C": 5.5, "Molière": 8.1}, "of_the_methods_but_Hartree–Fock": {"spread_in_%_of_r²SCAN's_distance": 3.7, "against_ZBL": "all stop the atoms closer together"}}, {"energy_eV": 30, "distance_Å": {"r²SCAN": 1.345, "LDA": 1.326, "PBE0": 1.347, "ωB97M-V": 1.353, "Hartree–Fock": 1.395, "MP2": 1.34, "CCSD(T)": 1.353, "ZBL": 1.484, "Kr–C": 1.386, "Molière": 1.442}, "formulas'_errors_in_%_of_r²SCAN's_distance": {"ZBL": 10.3, "Kr–C": 3.1, "Molière": 7.2}, "of_the_methods_but_Hartree–Fock": {"spread_in_%_of_r²SCAN's_distance": 2.0, "against_ZBL": "all stop the atoms closer together"}}, {"energy_eV": 100, "distance_Å": {"r²SCAN": 1.073, "LDA": 1.066, "PBE0": 1.074, "ωB97M-V": 1.076, "Hartree–Fock": 1.09, "MP2": 1.07, "CCSD(T)": 1.076, "ZBL": 1.151, "Kr–C": 1.097, "Molière": 1.164}, "formulas'_errors_in_%_of_r²SCAN's_distance": {"ZBL": 7.2, "Kr–C": 2.2, "Molière": 8.4}, "of_the_methods_but_Hartree–Fock": {"spread_in_%_of_r²SCAN's_distance": 1.0, "against_ZBL": "all stop the atoms closer together"}}, {"energy_eV": 300, "distance_Å": {"r²SCAN": 0.843, "LDA": 0.84, "PBE0": 0.843, "ωB97M-V": 0.844, "Hartree–Fock": 0.848, "MP2": 0.842, "CCSD(T)": 0.844, "ZBL": 0.886, "Kr–C": 0.852, "Molière": 0.921}, "formulas'_errors_in_%_of_r²SCAN's_distance": {"ZBL": 5.1, "Kr–C": 1.1, "Molière": 9.2}, "of_the_methods_but_Hartree–Fock": {"spread_in_%_of_r²SCAN's_distance": 0.5, "against_ZBL": "all stop the atoms closer together"}}, {"energy_eV": 1000, "distance_Å": {"r²SCAN": 0.613, "LDA": 0.611, "PBE0": 0.612, "ωB97M-V": 0.613, "Hartree–Fock": 0.614, "MP2": 0.612, "CCSD(T)": 0.613, "ZBL": 0.638, "Kr–C": 0.616, "Molière": 0.671}, "formulas'_errors_in_%_of_r²SCAN's_distance": {"ZBL": 4.1, "Kr–C": 0.6, "Molière": 9.5}, "of_the_methods_but_Hartree–Fock": {"spread_in_%_of_r²SCAN's_distance": 0.3, "against_ZBL": "all stop the atoms closer together"}}, {"energy_eV": 3000, "distance_Å": {"r²SCAN": 0.4339, "LDA": 0.4334, "PBE0": 0.4338, "ωB97M-V": 0.4339, "Hartree–Fock": 0.4342, "ZBL": 0.4494, "Kr–C": 0.4365, "Molière": 0.4668}, "formulas'_errors_in_%_of_r²SCAN's_distance": {"ZBL": 3.6, "Kr–C": 0.6, "Molière": 7.6}, "of_the_methods_but_Hartree–Fock": {"spread_in_%_of_r²SCAN's_distance": 0.1, "against_ZBL": "all stop the atoms closer together"}}]}, "momentum_transfer_cross_section": {"about": "The classical scattering integral of 1 − cos θ over the impact area, at that energy in the centre-of-mass frame, by our own quadrature. A calculated curve counts only where it's positive, so the pair's attraction is left out. The nuclear stopping is the energy that the moving atom loses to one at rest, integrated over the impact area, and so is that area times half its loss in a head-on collision. It's for the elements' mean masses, and leaves out electronic stopping.", "values": [{"energy_eV": 100, "area_Å²": {"r²SCAN": 4.18, "LDA": 4.12, "PBE0": 4.19, "ωB97M-V": 4.21, "MP2": 4.14, "CCSD(T)": 4.2, "ZBL": 4.85, "Kr–C": 4.37, "Molière": 4.84}, "formulas'_errors_in_%_of_r²SCAN's_area": {"ZBL": 15.9, "Kr–C": 4.5, "Molière": 15.9}, "nuclear_stopping": {"K on Os": {"energy_in_the_laboratory_eV": 121, "eV_Å²": {"r²SCAN": 142.0, "ZBL": 165.0}}, "Os on K": {"energy_in_the_laboratory_eV": 587, "eV_Å²": {"r²SCAN": 693.0, "ZBL": 804.0}}}}, {"energy_eV": 300, "area_Å²": {"r²SCAN": 2.64, "LDA": 2.62, "PBE0": 2.64, "ωB97M-V": 2.65, "MP2": 2.63, "CCSD(T)": 2.64, "ZBL": 2.95, "Kr–C": 2.72, "Molière": 3.13}, "formulas'_errors_in_%_of_r²SCAN's_area": {"ZBL": 11.6, "Kr–C": 2.9, "Molière": 18.5}, "nuclear_stopping": {"K on Os": {"energy_in_the_laboratory_eV": 362, "eV_Å²": {"r²SCAN": 270.0, "ZBL": 301.0}}, "Os on K": {"energy_in_the_laboratory_eV": 1760, "eV_Å²": {"r²SCAN": 1310.0, "ZBL": 1470.0}}}}, {"energy_eV": 1000, "area_Å²": {"r²SCAN": 1.46, "LDA": 1.46, "PBE0": 1.46, "ωB97M-V": 1.46, "MP2": 1.46, "CCSD(T)": 1.46, "ZBL": 1.58, "Kr–C": 1.48, "Molière": 1.75}, "formulas'_errors_in_%_of_r²SCAN's_area": {"ZBL": 8.3, "Kr–C": 0.9, "Molière": 19.6}, "nuclear_stopping": {"K on Os": {"energy_in_the_laboratory_eV": 1206, "eV_Å²": {"r²SCAN": 498.0, "ZBL": 540.0}}, "Os on K": {"energy_in_the_laboratory_eV": 5865, "eV_Å²": {"r²SCAN": 2430.0, "ZBL": 2630.0}}}}, {"energy_eV": 3000, "area_Å²": {"r²SCAN": 0.762, "LDA": 0.76, "PBE0": 0.761, "ωB97M-V": 0.762, "ZBL": 0.821, "Kr–C": 0.772, "Molière": 0.904}, "formulas'_errors_in_%_of_r²SCAN's_area": {"ZBL": 7.8, "Kr–C": 1.3, "Molière": 18.7}, "nuclear_stopping": {"K on Os": {"energy_in_the_laboratory_eV": 3617, "eV_Å²": {"r²SCAN": 779.0, "ZBL": 840.0}}, "Os on K": {"energy_in_the_laboratory_eV": 17596, "eV_Å²": {"r²SCAN": 3790.0, "ZBL": 4090.0}}}}]}, "electronic_states": {"about": "In r²SCAN. The screening is the energy as a share of the bare nuclei's repulsion. The spin is the excess of electrons with one spin over those with the other, or 2S. Where S² is well over S(S + 1), the determinant mixes several spin states, and its spin needn't be the true ground state's. Other methods' spins are given where their lowest configuration's differs. A dipole is positive if the second atom's end is. The next configuration's energy is over the lowest's, and is given only where one that was run lies within 1 eV. It has to differ in its numbers of σ, π, δ or φ electrons, or of doubly filled orbitals.", "values": [{"distance_Å": 0.3, "screening": 0.12, "electrons": "35 σ, 40 π, 16 δ, 4 φ", "spin": 1, "S²": 0.76, "highest_filled_level_eV": -4.53, "dipole_D": 1.37, "starts_tried": 4}, {"distance_Å": 0.35, "screening": 0.0933, "electrons": "35 σ, 40 π, 16 δ, 4 φ", "spin": 1, "S²": 0.76, "highest_filled_level_eV": -4.34, "dipole_D": 1.75, "starts_tried": 5}, {"distance_Å": 0.4, "screening": 0.0735, "electrons": "35 σ, 40 π, 16 δ, 4 φ", "spin": 1, "S²": 0.76, "highest_filled_level_eV": -3.87, "dipole_D": 1.73, "starts_tried": 5}, {"distance_Å": 0.45, "screening": 0.0581, "electrons": "35 σ, 40 π, 16 δ, 4 φ", "spin": 1, "S²": 0.76, "highest_filled_level_eV": -3.53, "dipole_D": 1.35, "starts_tried": 6}, {"distance_Å": 0.5, "screening": 0.0465, "electrons": "35 σ, 40 π, 16 δ, 4 φ", "spin": 1, "S²": 0.76, "highest_filled_level_eV": -3.36, "dipole_D": 0.56, "starts_tried": 6}, {"distance_Å": 0.6, "screening": 0.0309, "electrons": "35 σ, 40 π, 16 δ, 4 φ", "spin": 1, "S²": 0.75, "highest_filled_level_eV": -3.35, "dipole_D": -0.38, "starts_tried": 6}, {"distance_Å": 0.7, "screening": 0.0211, "electrons": "35 σ, 40 π, 16 δ, 4 φ", "spin": 1, "S²": 0.75, "highest_filled_level_eV": -3.9, "dipole_D": -0.65, "starts_tried": 6}, {"distance_Å": 0.8, "screening": 0.0144, "electrons": "35 σ, 40 π, 16 δ, 4 φ", "spin": 1, "S²": 0.75, "highest_filled_level_eV": -5.27, "dipole_D": -0.04, "starts_tried": 6}, {"distance_Å": 0.9, "screening": 0.0098, "electrons": "35 σ, 40 π, 16 δ, 4 φ", "spin": 1, "S²": 0.76, "highest_filled_level_eV": -5.92, "dipole_D": 0.95, "next_configuration_eV": 0.78, "starts_tried": 6}, {"distance_Å": 1.0, "screening": 0.00675, "electrons": "36 σ, 39 π, 16 δ, 4 φ", "spin": 1, "S²": 0.75, "highest_filled_level_eV": -5.24, "dipole_D": 0.61, "starts_tried": 9}, {"distance_Å": 1.1, "screening": 0.00469, "electrons": "36 σ, 39 π, 16 δ, 4 φ", "spin": 1, "S²": 0.76, "highest_filled_level_eV": -4.87, "dipole_D": 0.9, "starts_tried": 11}, {"distance_Å": 1.2, "screening": 0.00328, "electrons": "36 σ, 39 π, 16 δ, 4 φ", "spin": 1, "S²": 0.76, "highest_filled_level_eV": -4.68, "dipole_D": 0.72, "starts_tried": 11}, {"distance_Å": 1.3, "screening": 0.00229, "electrons": "36 σ, 39 π, 16 δ, 4 φ", "spin": 1, "S²": 0.76, "highest_filled_level_eV": -4.57, "dipole_D": 0.27, "next_configuration_eV": 0.55, "starts_tried": 14}, {"distance_Å": 1.4, "screening": 0.00158, "electrons": "36 σ, 40 π, 15 δ, 4 φ", "spin": 1, "S²": 0.75, "highest_filled_level_eV": -4.57, "dipole_D": -0.19, "next_configuration_eV": 0.11, "starts_tried": 16}, {"distance_Å": 1.5, "screening": 0.00105, "electrons": "36 σ, 40 π, 15 δ, 4 φ", "spin": 1, "S²": 0.75, "highest_filled_level_eV": -4.42, "dipole_D": -0.89, "next_configuration_eV": 0.59, "starts_tried": 14}, {"distance_Å": 1.6, "screening": 0.000686, "electrons": "36 σ, 40 π, 15 δ, 4 φ", "spin": 1, "S²": 0.76, "highest_filled_level_eV": -4.05, "dipole_D": -1.62, "starts_tried": 15}, {"distance_Å": 1.8, "screening": 0.000289, "electrons": "36 σ, 40 π, 15 δ, 4 φ", "spin": 1, "S²": 0.77, "highest_filled_level_eV": -3.49, "dipole_D": -3.12, "spin_in_other_methods": {"Hartree–Fock": 3}, "next_configuration_eV": 0.64, "starts_tried": 16}, {"distance_Å": 2.0, "screening": 0.000111, "electrons": "37 σ, 40 π, 14 δ, 4 φ", "spin": 3, "S²": 3.81, "highest_filled_level_eV": -3.99, "dipole_D": -5.77, "next_configuration_eV": 0.22, "starts_tried": 26}, {"distance_Å": 2.2, "screening": -2.01e-05, "electrons": "37 σ, 40 π, 14 δ, 4 φ", "spin": 3, "S²": 3.8, "highest_filled_level_eV": -3.94, "dipole_D": -6.31, "next_configuration_eV": 0.26, "starts_tried": 24}, {"distance_Å": 2.4, "screening": -0.000111, "electrons": "37 σ, 40 π, 14 δ, 4 φ", "spin": 3, "S²": 3.8, "highest_filled_level_eV": -3.59, "dipole_D": -6.77, "next_configuration_eV": 0.23, "starts_tried": 20}]}, "convergence_with_the_basis": [{"distance_Å": 0.45, "r²SCAN_eV": {"double_zeta": 2710.1, "triple_zeta": 2685.1, "quadruple_zeta": 2682.0}, "triple_over_quadruple_in_%": 0.1}, {"distance_Å": 0.8, "r²SCAN_eV": {"double_zeta": 382.1, "triple_zeta": 373.6, "quadruple_zeta": 372.3}, "triple_over_quadruple_in_%": 0.3}, {"distance_Å": 1.4, "r²SCAN_eV": {"double_zeta": 24.43, "triple_zeta": 23.43, "quadruple_zeta": 23.24}, "triple_over_quadruple_in_%": 0.8}, {"distance_Å": 1.8, "r²SCAN_eV": {"double_zeta": 3.621, "triple_zeta": 3.333, "quadruple_zeta": 3.284}, "triple_over_quadruple_in_%": 1.5}], "against_VASP": {"about": "How close VASP's PAW files can come. These are other runs than those above: r²SCAN without spin and with Fermi smearing of 0.3 eV, for the pair and its atoms, so that both codes treat spin and occupations alike. The values are free energies. VASP had its PBE-made files, a cubic box of 11 Å and the stated cutoff. Its error is against PySCF with all electrons, and includes those of its frozen cores, its overlapping spheres, its cutoff and its box, and that of PySCF's basis. The box's reached 3.5% in tests with Cs, at 3 eV. VASP's error is given as a percentage only where the all-electron repulsion is over 3 eV. A null is a run that didn't converge or finish, as VASP's may not where its spheres overlap far.", "values": [{"distance_Å": 1.0, "all_electrons_eV": 138.5, "VASP_eV": {"K_pv and Os at 400 eV": 97.87, "K_sv and Os_pv at 400 eV": 160.9, "K_sv_GW and Os_sv_GW at 900 eV": 160.8}, "error_in_%": {"K_pv and Os at 400 eV": -29.3, "K_sv and Os_pv at 400 eV": 16.2, "K_sv_GW and Os_sv_GW at 900 eV": 16.1}}, {"distance_Å": 1.1, "all_electrons_eV": 86.78, "VASP_eV": {"K_pv and Os at 400 eV": 65.56, "K_sv and Os_pv at 400 eV": 107.2, "K_sv_GW and Os_sv_GW at 900 eV": 101.6}, "error_in_%": {"K_pv and Os at 400 eV": -24.5, "K_sv and Os_pv at 400 eV": 23.5, "K_sv_GW and Os_sv_GW at 900 eV": 17.0}}, {"distance_Å": 1.2, "all_electrons_eV": 54.94, "VASP_eV": {"K_pv and Os at 400 eV": 43.6, "K_sv and Os_pv at 400 eV": 71.23, "K_sv_GW and Os_sv_GW at 900 eV": 63.13}, "error_in_%": {"K_pv and Os at 400 eV": -20.6, "K_sv and Os_pv at 400 eV": 29.7, "K_sv_GW and Os_sv_GW at 900 eV": 14.9}}, {"distance_Å": 1.3, "all_electrons_eV": 34.67, "VASP_eV": {"K_pv and Os at 400 eV": 28.64, "K_sv and Os_pv at 400 eV": 46.2, "K_sv_GW and Os_sv_GW at 900 eV": 38.64}, "error_in_%": {"K_pv and Os at 400 eV": -17.4, "K_sv and Os_pv at 400 eV": 33.3, "K_sv_GW and Os_sv_GW at 900 eV": 11.5}}, {"distance_Å": 1.4, "all_electrons_eV": 21.46, "VASP_eV": {"K_pv and Os at 400 eV": 18.59, "K_sv and Os_pv at 400 eV": 28.8, "K_sv_GW and Os_sv_GW at 900 eV": 23.16}, "error_in_%": {"K_pv and Os at 400 eV": -13.4, "K_sv and Os_pv at 400 eV": 34.2, "K_sv_GW and Os_sv_GW at 900 eV": 7.9}}, {"distance_Å": 1.5, "all_electrons_eV": 12.82, "VASP_eV": {"K_pv and Os at 400 eV": 11.84, "K_sv and Os_pv at 400 eV": 17.09, "K_sv_GW and Os_sv_GW at 900 eV": 13.45}, "error_in_%": {"K_pv and Os at 400 eV": -7.7, "K_sv and Os_pv at 400 eV": 33.3, "K_sv_GW and Os_sv_GW at 900 eV": 4.9}}, {"distance_Å": 1.6, "all_electrons_eV": 7.272, "VASP_eV": {"K_pv and Os at 400 eV": 7.285, "K_sv and Os_pv at 400 eV": 9.595, "K_sv_GW and Os_sv_GW at 900 eV": 7.482}, "error_in_%": {"K_pv and Os at 400 eV": 0.2, "K_sv and Os_pv at 400 eV": 31.9, "K_sv_GW and Os_sv_GW at 900 eV": 2.9}}, {"distance_Å": 1.8, "all_electrons_eV": 1.718, "VASP_eV": {"K_pv and Os at 400 eV": 2.318, "K_sv and Os_pv at 400 eV": 2.417, "K_sv_GW and Os_sv_GW at 900 eV": 1.771}}, {"distance_Å": 2.0, "all_electrons_eV": -0.242, "VASP_eV": {"K_pv and Os at 400 eV": 0.26, "K_sv and Os_pv at 400 eV": 0.052, "K_sv_GW and Os_sv_GW at 900 eV": -0.204}}, {"distance_Å": 2.2, "all_electrons_eV": -1.037, "VASP_eV": {"K_pv and Os at 400 eV": -0.718, "K_sv and Os_pv at 400 eV": -0.89, "K_sv_GW and Os_sv_GW at 900 eV": -1.007}}]}, "run_times": ["a free atom's levels in PySCF, in r²SCAN and then Hartree–Fock, to choose its frozen core, 2 runs (1 atoms): 3 to 20 s each on 16 vCPUs (AMD EPYC).", "all-electron runs of a free atom in PySCF: a search of its configurations in r²SCAN, and then LDA, PBE0, ωB97M-V, Hartree–Fock, MP2 and CCSD(T), 2 runs (1 atoms): 12 to 362 s each on 16 vCPUs (AMD EPYC).", "all-electron runs of the pair at each distance in PySCF: a search of its configurations in r²SCAN, and then LDA, PBE0, ωB97M-V, Hartree–Fock, MP2 and CCSD(T) (2 atoms): 3,940 s on 32 vCPUs (AMD EPYC).", "a search of the pair's configurations, in all-electron Hartree–Fock in PySCF (2 atoms): 5,540 s on 16 vCPUs (AMD EPYC).", "all-electron runs of a free atom in PySCF, from each high-spin filling of its s and d orbitals: r²SCAN, LDA, PBE0, ωB97M-V, Hartree–Fock, MP2 and CCSD(T) (1 atoms): 756 s on 16 vCPUs (AMD EPYC).", "all-electron r²SCAN single points without spin in PySCF, of the pair and its atoms (2 atoms): 173 s on 16 vCPUs (Intel Xeon)."]}